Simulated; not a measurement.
{"film": "MoSi2", "face": "tetragonal MoSi₂(110)", "precursor": "Mo(CO)6", "co_reactants": ["SiCl4", "H2"], "about": "A calculated cycle of thermal atomic layer deposition (ALD), in growth on one face of the film itself, so it says nothing of nucleation on another material. Its values are calculated, and use a measurement only where they say so. The precursor and the process may never have been tried, and volatility wasn't calculated. * marks an adsorbed species, (g) a gas and (s) a solid. Formulas show which atoms are joined, and no multiple bonds.", "caveat": "In rev-vdW-DF2's tests of this slab with Cl, CO and an adatom, a finer k-mesh than the energies' moved an energy of adsorption by up to 0.005 eV (0.2%), a wider cell (where the site was the same) by 0.007 eV (0.3%), and more held layers by 0.04 eV (2.1%), where the percentages are of those energies' mean size. The film is taken to be this form of the crystal, though it may grow in another, or be amorphous.", "series": ["Thermal ALD on tetragonal MoSi₂(110) with SiCl4 and then H2, in which the metal's precursor changes", "Thermal ALD on tetragonal MoSi₂(110) from Mo(CO)6, in which the co-reactant changes", "Thermal ALD from Mo(CO)6 and SiCl4 and then H2, in which the film or its face changes"], "conditions": "Mo(CO)6 at 10 Pa for 2 s, then SiCl4 at 100 Pa for 10 s, then H2 at 100 Pa for 10 s, each followed by 5 s in vacuum.", "method": {"slab": "The slab was cut from the crystal at rev-vdW-DF2's lattice (a = 3.215, c = 7.867 Å), and is 6.8 Å thick, with its lowest 50% of atoms held and Mo and Si outermost. In rev-vdW-DF2 its surface energy is 8% above that of the lowest face that was tried, (112), at chemical potentials midway between those of the film's equilibria with its two neighbouring solids.", "dft": "Plane-wave PAW DFT in our DFT code. Each adsorbed fragment and each step was calculated alone on a slab about 11 to 14 Å wide. Learned potentials proposed poses and paths, and rev-vdW-DF2 gave the structures and the adsorbates' harmonic vibrations. r²SCAN+rVV10, optB88-vdW and RPBE are single points on those. optB88-vdW is close kin to rev-vdW-DF2, so their agreement shows little. RPBE has no dispersion, and can leave a molecule unbound on those structures, which acts as a false barrier to its landing, so its kinetics means little for bulky precursors.", "network": "The steps were listed by rule: the loss of each ligand, the scissions of small fragments, chosen transfers of H and of ligands, and the ways to volatile products. A step outside that list may be faster. A metal complex or silane that any of our cycles doses is taken only in the pose in which it lands, even where a step makes it on the face. Some have a form that is lower by 0.2 to about 2 eV, so such a step can be far too slow. No step here joins C* to C2*, which can matter. ", "rates": "Harmonic transition-state theory, on the adsorbates' own modes less a saddle's lowest, with those under 50 cm⁻¹ raised to that, and ideal gases with their full entropy. There's no tunnelling, and equivalent paths count once. Diffusion and a molecule's landing in its adsorbed state are assumed to have no barrier. An atom joins or leaves a solid, with no barrier, as a bare adatom. On a flat face a lone one usually lies well above the solid, so the last ligand may leave more easily at a real step or island. A metal atom can also do so with one of the face's O, as at a kink, and in a further run with one halogen. Either can give etching, which may or may not be real. Where DFT's layers of a compound film's own elements, or of Al or Zn, gather into islands, atoms also pass straight between those and the solids, which can speed etching as well as growth, though a step's values are a lone adatom's. Other atoms first have to leave theirs.", "simulation": "Our own mean-field rate equations, with 15 sites a nm² and nothing fitted to measurements, ran from the clean face for up to 100 cycles. Residues can go on building up for thousands, so even a growth that isn't marked as still changing may later fall, or stop. By-products never return, one with a metal, Si or B but no C or H leaves no faster than its vapour pressure in that functional allows (where it isn't also a reactant, and the calculated solids and 100 Pa of O2 can make it up; RPBE's is often many powers of ten above the others', and can give false etching), and the face keeps its structure. In a cycle, residues stay on top and block the face, and a solid that their chemical potentials favour is only noted. The precursor was also run by itself, on the steps that all its cycles on this face share, and once more with its metal's carbides, nitrides, oxides and phosphides free to grow and one atomic layer of the film within reach. Any carbon of its own can also become graphite, with no barrier, in a third such run, and in no other. In those three its own O, and its N except on a nitride, are crowded as its other fragments are. No other solid has a surface of its own, so the model can miss the growth of an oxide that ends a real window. The cycles ended sooner only where they repeated exactly, or were very slow to integrate. Any others are marked as still changing if their deposit varied by over 5% plus 0.005 atoms a nm² in the last 30, unless they swing. A swing's mean can depend on the time steps. The metal and each calculated compound of the film's two elements can grow, with no barrier to nucleation or to mixing, though a bare metal atom reaches a compound only through its pure solid, and one atomic layer of the earlier film can react in each cycle, or in the whole of a reactant's run by itself. Many windows rest on that depth. Si or B that nothing takes up stays adsorbed, so its dose limits itself by assumption. Bare foreign adatoms that are under 1e-20 a site name no solid, unless the face also holds islands of them, or bare carbon chains.", "crowding": "A fragment's binding weakens as in DFT's layers of it, or of one with the same two or more atoms other than H, and steeply beyond the densest, which a small cell can make too sharp for a large ligand. Any other, and NH3, is raised by the layer's spreading pressure times its van der Waals footprint, and if it's volatile by at most its binding. Any attraction in DFT's layers is left out, unless single atoms gather into islands. A gas with a calculated vapour pressure counts as volatile above 1e-4 Pa, a sharp switch that can itself start or stop the growth. Only this cycle's own layers lend their curves, so another cycle on this face may crowd the same fragment differently. A molecule that may lie on top of the layer takes almost no room, so one that evaporates slowly can pile up past a layer. A metal complex's saddle is raised as its reactants are, and any other by the mean of its two sides. There are no hydrogen bonds between unlike species, so NH3 and H2O are hindered too much. In 5678 of our rev-vdW-DF2 calculations of a fragment or a saddle in a layer of another, made after this rule was chosen, the mean rise was 0.52 eV, and 0.80 eV by this rule, whose mean error was 0.50 eV (77% of the rises' mean size). 40% of those layers were of O, CO, Cl or F, and 75% on pure metals. A full layer can jam, since a step's products need their whole size in it, which can give a false lack of growth. Growth can be very sensitive to those sizes: making one residue 7% smaller cut one cycle's a hundredfold, and giving fragments that differ only in H their own sizes, in place of one, moved some onsets by over 200 K, in several functionals alike. The model also assumes that H crowds only H, that bare metal atoms crowd only each other, that a co-reactant's own O, N, halogen, Si, B, Al or Zn species crowd only each other (but for O beside a halide or oxide precursor), and that all the rest crowd each other. In DFT's layers those groups do crowd each other. The assumption stands in for a real layer's defects and for reactions on top of it, so the groups' amounts can add up to more than a real face holds. One further run has a single group."}, "checks_against_measurements": ["This model missed our pass mark against published processes (70% of each outcome right, and temperatures within 50 K, better than guessing their median and 75% in order). So did an earlier version, whose cases guided its changes. It ran at its own doses, on flat faces, and is fitted to no case, but wasn't built blind to any. Growth counted, self-limited or not, at any temperature that the paper tried, unless one foreign solid stayed favoured. The figures are rev-vdW-DF2's. Its new cases are too few for a pass. Of 6 processes that grew the metal, it grew it in 3, but all of those are just old cases with one more dose. In 6 that grew an oxide or a nitride, it grew no metal, but nothing else either. For 7 precursors, its temperatures of decomposition were a mean 219 K from the published ones (42% of the absolute temperature; +162 K with its sign), or 120 K (23%; +40 K) if their carbon can become graphite, against 85 K for guessing their median. Many of the published ones are only upper bounds, and one is disputed. On the old cases, which are no test of the changes, it grew the metal in 19 of the 24 that did (RPBE in 4, and rev-vdW-DF2 in 2 if every adsorbate crowds every other), and wrongly in 3 of the 11 that didn't. It was off by 78 K (16%; +58 K) in 18 lowest reported temperatures of growth, against 47 K for guessing, and by 267 K (50%; +255 K) in 8 of decomposition, or 126 K (24%; +37 K) with graphite, against 86 K. Temperatures outside 50 to 650 °C count as those ends, and without graphite 9 of the 15 precursors didn't decompose below 650 °C. Most of the processes that grew the metal burn the ligands of Ru, Rh or Ir, and none confirms the model's growth from a chloride, or of a silicide or an aluminide.", "The model also missed our pass mark on published processes for Co, Cu, Ni, Pt, W and four nitrides, with no silicide or aluminide among them. They were listed beforehand, but the model was then changed after runs on closely related cycles, and a few weren't calculated. In rev-vdW-DF2 it grew the metal in 13 of 15 that did (7 if every adsorbate crowds every other, and 4 in RPBE), though two of those were only a Cu precursor's own decomposition. The count stayed at 13 until more of nitrogen's steps were added, which made it 14, but that came after these results had been seen, so the gain is no test. It grew the metal in just 2 of 12 more that had been set aside as poorer tests. It grew a conducting nitride in 2 of 10 that did, and only from 450 °C. Of 28 that gave an oxide, another nitride or nothing, it wrongly grew the conductor in 11 (4 with that crowding), and nothing in 14. With O₂ or O₃ as the only co-reactant, all 12 processes of Co, Cu, Ni and W really gave oxides, but it gave the metal in 7. It was off by a mean 122 K (23% of the absolute temperature; +89 K with its sign) in 11 lowest reported temperatures of growth, most of all on the nitrides, against 79 K for guessing their median. In 11 temperatures of decomposition, many only bounds and none on Cu or Ni, it was off by 264 K (51%; +264 K), or 135 K (26%; +84 K) with graphite, against 66 K. Those figures count as 650 °C the 2 that didn't grow below that, and the 7 that didn't decompose (1 with graphite).", "Against the tabulated enthalpies of 26 whole reactions of 12 precursors (halides, carbonyls and RuO₄), for each molecule of precursor, the mean absolute error was 1.57 eV (47% of the mean size) in rev-vdW-DF2, 1.59 (47%) in r²SCAN+rVV10, 1.94 (57%) in optB88-vdW and 1.76 (52%) in RPBE. Every one was too far uphill in every method, so the methods' spread doesn't show this error. VASP repeated three of them in all but RPBE, and was a further 0.05 to 0.36 eV uphill (2% to 13% of the error). In rev-vdW-DF2, 93 differences between them of over 0.3 eV (5.1 on average) were 15% off, and 95% had the right sign. So rev-vdW-DF2 missed our pass mark (0.5 eV and 15%). For 3 that burn two precursors' ligands, the mean absolute error was 5.53 eV (8.9% of the mean size) in rev-vdW-DF2, 4.46 (7.1%) in r²SCAN+rVV10, 5.67 (9.1%) in optB88-vdW and 4.88 (7.8%) in RPBE. So rev-vdW-DF2 missed our pass mark (the same).", "Against 15 barriers of small molecules on Ru, Rh, Ir and NiAl, derived from measurements (three are those of functionals that match molecular beams, one of them RPBE), the mean absolute error was 0.41 eV (46% of the mean size) in rev-vdW-DF2, 0.50 (55%) in r²SCAN+rVV10, 0.35 (39%) in optB88-vdW and 0.16 (18%) in RPBE. On average rev-vdW-DF2 put the 7 from the gas 0.56 eV (77%) too low, the 5 splittings on the surface 0.29 eV (31%) too low and the 3 recombinations 0.28 eV (22%) too high. In rev-vdW-DF2, 29 differences between them of over 0.2 eV (0.87 on average) were 58% off, and 86% had the right sign. So rev-vdW-DF2 missed our pass mark (0.2 eV and 25%, with differences under 50% off and 85% right in sign). RPBE met it. Trends between faces are barely tested. No measured case had a halogen, a precursor or a large ligand, or was on Mo or a silicide.", "Against 9 binding energies of H, O and small molecules on Ru, Rh and Ir, derived from measurements, the mean absolute error was 0.33 eV (29% of the mean size) in rev-vdW-DF2, 0.49 (43%) in r²SCAN+rVV10, 0.33 (29%) in optB88-vdW and 0.29 (25%) in RPBE. In rev-vdW-DF2, all of them were too strong. RPBE's error is mostly that of NH₃ and two alkanes, which it binds too weakly or not at all. In rev-vdW-DF2, 7 differences between them of over 0.2 eV (0.61 on average) were 25% off, and 100% had the right sign. So rev-vdW-DF2 missed our pass mark (0.2 eV and 25%, with differences under 50% off and 85% right in sign). Trends between faces are barely tested. No measured case had a halogen, a precursor or a large ligand, or was on Mo or a compound."], "this_network": {"fragments": 61, "steps": {"with a saddle": 81, "with no saddle on their lowest proposed path": 4, "with an estimated top": 2, "dropped, since a fragment of theirs falls apart by itself": 1}, "layers": 16}, "how_steps_are_given": "Each functional's list is the reaction energy and the barrier (electronic, in eV), and log10 of the rate constant per second at 200, 300 and 400 °C. All are for the bare face, and count from reactants that lie apart, so crowding changes them. A rate is the constant times each reactant's coverage, and a landing's is for one site at its dose's pressure. The bonds and the prefactor are rev-vdW-DF2's, and the prefactor goes with the electronic barrier at 300 °C. The lists of fastest steps rank only scissions, chosen transfers and desorption, and not additions or most other reverse steps, which may be faster.", "cycle": {"simulation": "rev-vdW-DF2's at 225 °C", "outcome": "unlimited growth, with solid C favoured", "its last cycle's balance for each Mo atom, to two figures, without traces but with side reactions, which an endless supply of gas can make huge": "Mo(CO)6(g) + 2 SiCl4(g) + 3.9 H2(g) → 0.032 Mo5Si3(s) + 0.84 MoSi2(s) + 0.24 SiHCl3(g) + 0.049 CO2(g) + 5.9 CO(g) + 0.062 CH4(g) + 7.3 HCl(g)", "route": "One closed route along that cycle's net flows, for one unit of MoSi2. Others run beside it, so its net reaction needn't be the balance.", "net": {"reaction": "Mo(CO)6(g) + 2 SiCl4(g) + 4 H2(g) → MoSi2(s) + 6 CO(g) + 8 HCl(g)", "electronic energy, and free energy at 200, 300 and 400 °C with each gas at 1 bar, in eV": {"rev-vdW-DF2": [9.58, 4.28, 3.25, 2.22], "r²SCAN+rVV10": [10.06, 4.77, 3.73, 2.71], "optB88-vdW": [10.2, 4.91, 3.87, 2.85], "RPBE": [8.65, 3.36, 2.32, 1.29]}, "agreement": "The functionals agree on the sign at 300 °C, where they differ by up to 1.55 eV, or 47% of its mean size.", "by_other_methods": {"about": "Enthalpy at 298 K, partly from measurement. The gases and the solid's free atoms are in each method, in Gaussians, with rev-vdW-DF2's vibrations. The atoms condense by their elements' measured enthalpies of sublimation (CRC Handbook, 2000), and a compound forms from its elements in rev-vdW-DF2. It has no spin–orbit coupling, whose lowering of a heavy atom would put deposition further downhill. No rate or simulation uses it. Against the tabulated enthalpies of 12 reductions of gaseous halides and oxides by H₂, the mean absolute error was 0.46 eV (20% of the mean size) in ωB97M-V, 0.55 (23%) in ωB97M(2) and 0.35 (15%) in CCSD(T). So ωB97M-V missed our pass mark (0.5 eV and 15%). On the 26 reactions by which the slabs' methods were checked, the mean absolute error was 0.72 eV (21% of the mean size) in ωB97M-V, 0.85 (25%) in ωB97M(2) and 0.32 (9.4%) in CCSD(T). On the 3 that burn ligands, the mean absolute error was 1.68 eV (2.7% of the mean size) in ωB97M-V, 1.68 (2.7%) in ωB97M(2) and 0.32 (2.1%) in CCSD(T) (on the 1 that gave a value). No scored case had Rh or Ir.", "enthalpy_at_25_°C_eV": {"CCSD(T)": 6.86, "ωB97M-V": 6.85, "ωB97M(2)": 7.52}}}, "doses": [{"dose": "Mo(CO)6", "sum": "3/7 MoSi2(s) + Mo(CO)6(g) → 2/7 Mo5Si3(s) + 6 CO(g)", "steps": [{"step": "Mo(CO)6(g) → Mo(CO)6*", "rev-vdW-DF2": [-1.15, 0.0, 3.7, 3.7, 3.6], "r²SCAN+rVV10": [-1.25, 0.0, 3.7, 3.7, 3.6], "optB88-vdW": [-1.17, 0.0, 3.7, 3.7, 3.6], "RPBE": [0.68, 0.68, -8.6, -7.2, -6.2]}, {"step": "Mo(CO)6* → Mo(CO)5* + CO*", "note": "Its top is the highest of several saddles.", "rev-vdW-DF2": [-2.52, 0.3, 9.4, 10.0, 10.3], "r²SCAN+rVV10": [-2.63, 0.36, 8.8, 9.4, 9.9], "optB88-vdW": [-2.34, 0.33, 9.1, 9.7, 10.1], "RPBE": [-2.19, 0.31, 9.3, 9.8, 10.2], "bonds_at_the_saddle": "Mo–C 2.08 Å", "log10_prefactor": 12.6}, {"step": "Mo(CO)5* → Mo(CO)4* + CO*", "note": "Its lowest proposed path had no saddle. Any further barrier is the height of a pose on that path over the lowest one.", "rev-vdW-DF2": [-1.29, 0.3, 10.5, 11.1, 11.6], "r²SCAN+rVV10": [-1.37, 0.27, 10.9, 11.4, 11.8], "optB88-vdW": [-1.26, 0.23, 11.3, 11.8, 12.1], "RPBE": [-1.1, 0.07, 13.0, 13.1, 13.1], "log10_prefactor": 13.8}, {"step": "Mo(CO)4* → Mo(CO)3* + CO*", "rev-vdW-DF2": [-0.03, 0.22, 11.4, 11.8, 12.1], "r²SCAN+rVV10": [0.01, 0.23, 11.2, 11.7, 12.0], "optB88-vdW": [-0.07, 0.21, 11.5, 11.9, 12.2], "RPBE": [-0.52, 0.0, 13.0, 13.1, 13.1], "bonds_at_the_saddle": "Mo–O 3.09 Å", "log10_prefactor": 13.7}, {"step": "Mo(CO)3* → Mo(CO)2* + CO*", "note": "Its lowest proposed path only rose, with no saddle, so the barrier is a lower bound for that path.", "rev-vdW-DF2": [-0.6, 0.59, 7.7, 8.8, 9.6], "r²SCAN+rVV10": [-0.53, 0.68, 6.8, 8.1, 9.0], "optB88-vdW": [-0.56, 0.56, 8.0, 9.1, 9.8], "RPBE": [-0.49, 0.45, 9.2, 10.0, 10.6], "log10_prefactor": 14.0}, {"step": "Mo(CO)2* → Mo(CO)* + CO*", "rev-vdW-DF2": [0.47, 0.74, 5.1, 6.5, 7.5], "r²SCAN+rVV10": [0.55, 0.77, 4.8, 6.2, 7.3], "optB88-vdW": [0.37, 0.63, 6.3, 7.5, 8.3], "RPBE": [0.43, 0.58, 6.8, 7.9, 8.7], "bonds_at_the_saddle": "Mo–O 2.85 Å", "log10_prefactor": 13.0}, {"step": "Mo(CO)* → Mo* + CO*", "rev-vdW-DF2": [-0.06, 0.05, 12.1, 12.2, 12.3], "r²SCAN+rVV10": [0.02, 0.05, 12.1, 12.3, 12.3], "optB88-vdW": [-0.04, 0.07, 11.9, 12.0, 12.1], "RPBE": [-0.2, 0.0, 12.9, 12.9, 12.8], "bonds_at_the_saddle": "Mo–O 2.88 Å", "log10_prefactor": 12.7}, {"step": "CO* → CO(g)", "times": "6", "rev-vdW-DF2": [2.03, 2.03, -5.3, -1.7, 0.8], "r²SCAN+rVV10": [2.08, 2.08, -5.9, -2.2, 0.4], "optB88-vdW": [1.99, 1.99, -4.8, -1.3, 1.1], "RPBE": [1.62, 1.62, -1.0, 1.9, 3.8], "log10_prefactor": 16.2}, {"step": "Mo* → Mo(s)", "reaction_energy_eV": {"rev-vdW-DF2": -1.89, "r²SCAN+rVV10": -2.04, "optB88-vdW": -1.8, "RPBE": -1.8}}, {"step": "5/7 MoSi2(s) → 1/7 Mo5Si3(s) + Si*", "times": "2", "reaction_energy_eV": {"rev-vdW-DF2": 0.23, "r²SCAN+rVV10": 0.28, "optB88-vdW": 0.11, "RPBE": 0.3}}, {"step": "1/2 Mo(s) + Si* → 1/2 MoSi2(s)", "times": "2", "reaction_energy_eV": {"rev-vdW-DF2": -0.36, "r²SCAN+rVV10": -0.43, "optB88-vdW": -0.25, "RPBE": -0.44}}]}, {"dose": "SiCl4", "sum": "2/7 Mo5Si3(s) + 2 SiCl4(g) → 10/7 MoSi2(s) + 8 Cl*", "steps": [{"step": "SiCl4(g) → SiCl4*", "times": "2", "rev-vdW-DF2": [-1.82, 0.0, 4.8, 4.8, 4.7], "r²SCAN+rVV10": [-1.62, 0.0, 4.8, 4.8, 4.7], "optB88-vdW": [-1.85, 0.0, 4.8, 4.8, 4.7], "RPBE": [-0.37, 0.0, 4.8, 4.8, 4.6]}, {"step": "SiCl4* → SiCl3* + Cl*", "times": "2", "rev-vdW-DF2": [-0.46, 0.29, 9.4, 9.9, 10.3], "r²SCAN+rVV10": [-0.47, 0.25, 9.8, 10.3, 10.6], "optB88-vdW": [-0.45, 0.28, 9.5, 10.0, 10.4], "RPBE": [-0.51, 0.25, 9.8, 10.3, 10.6], "bonds_at_the_saddle": "Si–Cl 4.05 Å", "log10_prefactor": 12.5}, {"step": "SiCl3* → SiCl2* + Cl*", "times": "2", "rev-vdW-DF2": [-0.19, 0.05, 12.5, 12.6, 12.7], "r²SCAN+rVV10": [-0.36, 0.0, 13.0, 13.0, 13.0], "optB88-vdW": [-0.2, 0.01, 12.9, 12.9, 13.0], "RPBE": [-0.32, 0.0, 13.0, 13.1, 13.1], "bonds_at_the_saddle": "Si–Cl 2.83 Å", "log10_prefactor": 13.0}, {"step": "SiCl2* → SiCl* + Cl*", "times": "2", "rev-vdW-DF2": [-0.3, 0.13, 11.4, 11.7, 11.8], "r²SCAN+rVV10": [-0.27, 0.17, 11.0, 11.3, 11.5], "optB88-vdW": [-0.32, 0.12, 11.5, 11.7, 11.9], "RPBE": [-0.35, 0.15, 11.2, 11.5, 11.7], "bonds_at_the_saddle": "Cl–Si 2.73 Å", "log10_prefactor": 12.8}, {"step": "SiCl* → Cl* + Si*", "times": "2", "rev-vdW-DF2": [-0.42, 0.04, 11.9, 12.0, 12.0], "r²SCAN+rVV10": [-0.35, 0.18, 10.4, 10.7, 11.0], "optB88-vdW": [-0.45, 0.02, 12.1, 12.1, 12.2], "RPBE": [-0.19, 0.29, 9.3, 9.8, 10.2], "bonds_at_the_saddle": "Si–Cl 2.66 Å", "log10_prefactor": 12.3}, {"step": "1/7 Mo5Si3(s) + Si* → 5/7 MoSi2(s)", "times": "2", "reaction_energy_eV": {"rev-vdW-DF2": -0.23, "r²SCAN+rVV10": -0.28, "optB88-vdW": -0.11, "RPBE": -0.3}}]}, {"dose": "H2", "sum": "4 H2(g) + 8 Cl* → 8 HCl(g)", "steps": [{"step": "H2(g) → H2*", "times": "4", "rev-vdW-DF2": [-0.61, 0.0, 5.8, 5.7, 5.7], "r²SCAN+rVV10": [-0.69, 0.0, 5.8, 5.7, 5.7], "optB88-vdW": [-0.55, 0.0, 5.8, 5.7, 5.7], "RPBE": [-0.38, 0.0, 5.8, 5.7, 5.7]}, {"step": "H2* → 2 H*", "times": "4", "rev-vdW-DF2": [0.14, 0.29, 10.7, 11.1, 11.4], "r²SCAN+rVV10": [0.21, 0.31, 10.4, 10.9, 11.2], "optB88-vdW": [0.1, 0.32, 10.4, 10.8, 11.2], "RPBE": [0.2, 0.31, 10.5, 10.9, 11.2], "bonds_at_the_saddle": "H–H 1.38 Å", "log10_prefactor": 13.6}, {"step": "Cl* + H* → HCl*", "times": "8", "rev-vdW-DF2": [1.17, 1.21, 0.2, 2.5, 4.1], "r²SCAN+rVV10": [1.17, 1.2, 0.2, 2.5, 4.1], "optB88-vdW": [1.23, 1.27, -0.5, 1.9, 3.6], "RPBE": [1.1, 1.12, 1.0, 3.2, 4.7], "bonds_at_the_saddle": "Cl–H 1.34 Å", "log10_prefactor": 13.1}, {"step": "HCl* → HCl(g)", "times": "8", "rev-vdW-DF2": [0.51, 0.51, 9.6, 10.4, 10.9], "r²SCAN+rVV10": [0.55, 0.55, 9.1, 10.0, 10.6], "optB88-vdW": [0.51, 0.51, 9.5, 10.3, 10.9], "RPBE": [0.04, 0.04, 13.0, 13.1, 13.1], "log10_prefactor": 14.9}]}]}, "competing_reactions": {"fastest_steps_of_each_reactant_and_ligand": {"Mo(CO)6*": [{"step": "Mo(CO)6* → Mo(CO)5* + CO*", "values": "as above"}, {"step": "Mo(CO)6* → Mo(CO)6(g)", "rev-vdW-DF2": [1.15, 1.15, 5.8, 7.8, 9.2], "r²SCAN+rVV10": [1.25, 1.25, 4.7, 6.9, 8.5], "optB88-vdW": [1.17, 1.17, 5.6, 7.7, 9.1], "RPBE": [-0.68, 0.0, 13.0, 13.1, 13.1], "log10_prefactor": 17.9}], "SiCl4*": [{"step": "SiCl4* → SiCl3* + Cl*", "values": "as above"}, {"step": "SiCl4* → SiCl4(g)", "rev-vdW-DF2": [1.82, 1.82, -3.1, 0.2, 2.4], "r²SCAN+rVV10": [1.62, 1.62, -0.9, 1.9, 3.9], "optB88-vdW": [1.85, 1.85, -3.3, -0.1, 2.2], "RPBE": [0.37, 0.37, 12.5, 13.0, 13.1], "log10_prefactor": 16.2}], "H2*": [{"step": "H2* → 2 H*", "values": "as above"}, {"step": "H2* → H2(g)", "rev-vdW-DF2": [0.61, 0.61, 8.6, 9.6, 10.3], "r²SCAN+rVV10": [0.69, 0.69, 7.7, 8.9, 9.7], "optB88-vdW": [0.55, 0.55, 9.3, 10.1, 10.7], "RPBE": [0.38, 0.38, 11.1, 11.6, 12.0], "log10_prefactor": 15.0}], "CO*": [{"step": "CO* → CO(g)", "values": "as above"}, {"step": "CO* → C* + O*", "rev-vdW-DF2": [-0.33, 1.7, -5.9, -2.9, -0.7], "r²SCAN+rVV10": [-0.55, 1.69, -5.9, -2.8, -0.7], "optB88-vdW": [-0.36, 1.68, -5.7, -2.7, -0.6], "RPBE": [0.07, 2.04, -9.6, -5.9, -3.3], "bonds_at_the_saddle": "C–O 1.87 Å", "log10_prefactor": 12.0}]}, "the_precursor_alone": {"about": "One dose and purge of the precursor on the clean face at 400 °C, in rev-vdW-DF2's simulation.", "gases_given_off_less_taken_up_per_nm2": {"CO(g)": 820, "Mo(CO)6(g)": -140, "CO2(g)": 0.022}, "left_on_each_nm2": {"C*": 0.12, "O*": 0.1}, "one_of_its_routes": "Mo(CO)6(g) → Mo(s) + 6 CO(g)", "steps": [{"step": "Mo(CO)6(g) → Mo(CO)6*", "values": "as above"}, {"step": "Mo(CO)6* → Mo(CO)5* + CO*", "values": "as above"}, {"step": "Mo(CO)5* → Mo(CO)4* + CO*", "values": "as above"}, {"step": "Mo(CO)4* → Mo(CO)3* + CO*", "values": "as above"}, {"step": "Mo(CO)3* → Mo(CO)2* + CO*", "values": "as above"}, {"step": "Mo(CO)2* → Mo(CO)* + CO*", "values": "as above"}, {"step": "Mo(CO)* → Mo* + CO*", "values": "as above"}, {"step": "CO* → CO(g)", "times": "6", "values": "as above"}, {"step": "Mo* → Mo(s)", "values": "as above"}]}, "by_thermodynamics": {"about": "Each reactant's most favourable overall reaction by itself or with the film, whatever its rate, among the calculated solids and this network's gases, by rev-vdW-DF2's free energy at 300 °C.", "Mo(CO)6": {"reaction": "8/3 MoSi2(s) + Mo(CO)6(g) → 3 SiO2(s) + 11/3 MoC(s) + 7/3 SiC(s)", "electronic energy, and free energy at 200, 300 and 400 °C with each gas at 1 bar, in eV": {"rev-vdW-DF2": [-16.04, -13.98, -13.54, -13.11], "r²SCAN+rVV10": [-17.69, -15.62, -15.19, -14.76], "optB88-vdW": [-17.06, -15.0, -14.56, -14.13], "RPBE": [-11.24, -9.18, -8.74, -8.31]}, "agreement": "The functionals agree on the sign at 300 °C, where they differ by up to 6.45 eV, or 50% of its mean size."}, "SiCl4": "none", "H2": "none"}, "decomposition_in_the_gas": {"method": "Single points in Gaussian bases in our DFT code, on PBE0-D3(BJ) structures, for the single steps that a search with the learned potential OrbMol-v2 found likeliest. Saddles have transition-state theory's rates, and bonds that break without one a ceiling, from rejoining at every collision. The rates are for 10 Pa of the vapour in 100 Pa of N2, and are forward ones alone, so less is lost where the products rejoin. Surfaces, chains and routes of several steps aren't counted, and can be far faster. Against 5 measured rates of silanes' and aluminium alkyls' eliminations at high pressure, the rates were off by a mean factor of 18.1 in ωB97M-V, 19.8 in PBE0-D3(BJ) and 86.0 in r²SCAN-D4. As free-energy barriers, in ωB97M-V, 8 differences between them of over 0.2 eV (0.68 on average) were 29% off, and 100% had the right sign. So ωB97M-V missed our pass mark (tenfold, with differences under 50% off and 85% right in sign). No transition metal's rate was checked, nor the slowing at low pressure. These rates aren't in the simulation.", "Mo(CO)6": {"fastest_at_400_°C": "Mo(CO)6 → Mo(CO)5 + CO", "log10 of a ceiling on the calculated channels' forward rate per second at 200, 300 and 400 °C": {"ωB97M-V": [1.6, 4.4, 5.6], "PBE0-D3(BJ)": [0.0, 3.2, 5.1], "r²SCAN-D4": [0.0, 3.2, 5.1], "ωB97M(2)": [0.3, 3.5, 5.2], "CCSD(T)": [1.2, 4.1, 5.5]}}, "SiCl4": {"fastest_at_400_°C": "SiCl4 → SiCl3 + Cl", "log10 of a ceiling on the calculated channels' forward rate per second at 200, 300 and 400 °C": {"ωB97M-V": [-33.7, -25.2, -19.3], "PBE0-D3(BJ)": [-31.8, -23.6, -18.0], "r²SCAN-D4": [-31.6, -23.5, -17.9], "ωB97M(2)": [-33.3, -24.9, -19.1], "CCSD(T)": [-32.7, -24.4, -18.6]}}, "H2": {"fastest_at_400_°C": "H2 → 2 H", "log10 of a ceiling on the calculated channels' forward rate per second at 200, 300 and 400 °C": {"ωB97M-V": [-39.8, -31.6, -25.8], "PBE0-D3(BJ)": [-38.0, -30.1, -24.5], "r²SCAN-D4": [-39.4, -31.3, -25.6], "ωB97M(2)": [-39.8, -31.6, -25.8], "CCSD(T)": [-40.2, -31.9, -26.1]}}}}, "simulated_growth": {"about": "Simulated every 25 °C. Growth is the metal's atoms a nm² in the last cycle, and counts from 0.15. It's unlimited, as in chemical vapour deposition, if it's over 30 or if a dose of the precursor by itself still deposits over a quarter as much after 200 to 1,900 s of it, on the shared steps, which lack any traps or routes that this cycle's add. That deposit may then still be changing, by tenfold or more. What one reactant deposits otherwise is named at about that share, and etching is a net loss of the metal. Such rates assume an endless supply of gas. Self-limited growth needn't be saturated, since the cycle may clear the residues that stop a reactant by itself. A window is where growth is self-limited, the metal's share of the deposit is within 9 at.% of the film's, the precursor doesn't go on depositing with its residues, and no foreign solid is named. One is named only if it's favoured at the end of every dose (in unlimited growth, of the precursor's), among the elements and the incomplete set of compounds, nearly all binary, that were calculated. The face also has to hold over one atom a nm² of each of its foreign elements, even if only in whole ligands, so a solid may be favoured within a window too. Of several, the one that gains most for each of its atoms is named, though another may be more stable. All four functionals put every checked deposition from a halide, a carbonyl or RuO4 too far uphill, by about half of its enthalpy's mean size, so a lack of growth, or etching, may be false even where they agree.", "doubt": "Any metal from the precursor by itself grows at this compound face's rates, though it would soon cover the face, so such growth may be false. The precursor's carbon has no sink in the model's main runs, so any that stays shuts the face, and limits the growth by assumption. A lack of deposition by the precursor alone, or a window's upper end, is therefore no sign that it's stable. In the other limit, if its carbon can also become graphite with no barrier, which may be too easy, the precursor alone first goes on depositing at 225 °C in rev-vdW-DF2. Only bare C atoms and chains become graphite, so any other fragments can jam the face, and delay that by over 100 K. Up to 400 °C the film is etched as MoCl4 in only some functionals (400 °C in RPBE), so that may be their error.", "rev-vdW-DF2": {"outcomes": {"50 to 200 °C": "no growth of MoSi2, with solid SiO2 favoured", "225 °C": "unlimited growth, with solid C favoured", "250 to 300 °C": "unlimited growth, off the film's composition, with solid C favoured", "325 to 575 °C": "unlimited growth, off the film's composition, with solid C favoured; the precursor by itself deposits more if its residues can form Mo2C", "600 to 650 °C": "unlimited growth, off the film's composition, with solid MoC favoured; the precursor by itself deposits more if its residues can form Mo2C"}, "°C": [100, 150, 200, 250, 300, 350, 400], "Mo in a cycle": [0, 0.0076, 0.11, 0.6, 2.0, 17, 71], "Si in a cycle": [0, 0.015, 0.23, 0.64, 1.1, 1.3, 1.6], "Mo from the precursor alone, with no sink for its carbon": [0, 0.0069, 0.07, 0.64, 4.3, 15, 13], "the same if its residues can form solids": [0, 0.0069, 0.07, 0.64, 4.9, 29, 140], "Mo from the precursor alone, if its residues can form solids, and its carbon graphite, with no barrier": [0, 0.0069, 0.07, 0.64, 4.9, 29, 140], "still_changing_in_the_last_cycle": "50 °C", "C left in broken ligands by its first dose": [0, 0, 0, 0, 0.014, 0.12, 0.12], "at_200_°C_where_the_cycles_give_no_growth": {"left_on_each_nm2": {"Si*": 9.6, "CO*": 5.0, "O*": 0.58, "Cl*": 0.4}, "most_limiting_step": "CO* → CO(g), in the dose and purge of Mo(CO)6. Its barrier on the bare face is 2.03 eV. Made ten times faster both ways, it raises the growth a few cycles later from 0.12 to 0.32, the most of 18 tried that pile up no residue. Over the last 20 of 200 more cycles the mean growth is 0.37 with that haste, and 0.12 without."}}, "r²SCAN+rVV10": {"outcomes": {"50 to 225 °C": "no growth of MoSi2, with solid SiO2 favoured", "250 °C": "unlimited growth, with solid C favoured", "275 to 300 °C": "unlimited growth, off the film's composition, with solid C favoured", "325 to 575 °C": "unlimited growth, off the film's composition, with solid C favoured; the precursor by itself deposits more if its residues can form Mo2C", "600 to 650 °C": "unlimited growth, off the film's composition, with solid MoC favoured; the precursor by itself deposits more if its residues can form Mo2C"}, "°C": [100, 150, 200, 250, 300, 350, 400], "Mo in a cycle": [0, 0, 0.048, 0.36, 1.5, 8.8, 37], "Si in a cycle": [0, 0.0073, 0.095, 0.53, 0.84, 1.2, 1.3], "Mo from the precursor alone, with no sink for its carbon": [0, 0, 0.034, 0.33, 2.5, 8.2, 7.0], "the same if its residues can form solids": [0, 0, 0.034, 0.33, 2.7, 17, 81], "Mo from the precursor alone, if its residues can form solids, and its carbon graphite, with no barrier": [0, 0, 0.034, 0.33, 2.7, 17, 81], "still_changing_in_the_last_cycle": "75 °C", "earlier_cycles_that_did_grow_where_the_last_doesn't,_if_ten_or_more": {"225 °C": 56}, "C left in broken ligands by its first dose": [0, 0, 0, 0, 0.014, 0.18, 0.25], "at_225_°C_where_the_cycles_give_no_growth": {"left_on_each_nm2": {"Si*": 7.4, "CO*": 3.7, "O*": 1.2, "SiCl*": 1.1}, "most_limiting_step": "CO* → CO(g), in the dose and purge of Mo(CO)6. Its barrier on the bare face is 2.08 eV. Made ten times faster both ways, it raises the growth a few cycles later from 0.15 to 0.5, the most of 16 tried that pile up no residue. Over the last 20 of 200 more cycles the mean growth is 0.46 with that haste, and 0.14 without."}}, "optB88-vdW": {"outcomes": {"50 to 200 °C": "no growth of MoSi2, with solid SiO2 favoured", "225 to 275 °C": "unlimited growth, off the film's composition, with solid C favoured", "300 to 600 °C": "unlimited growth, off the film's composition, with solid C favoured; the precursor by itself deposits more if its residues can form Mo2C", "625 to 650 °C": "unlimited growth, off the film's composition, with solid MoC favoured; the precursor by itself deposits more if its residues can form Mo2C"}, "°C": [100, 150, 200, 250, 300, 350, 400], "Mo in a cycle": [0, 0.0091, 0.14, 0.82, 3.6, 26, 88], "Si in a cycle": [0, 0.018, 0.26, 0.44, 0.98, 1.3, 1.8], "Mo from the precursor alone, with no sink for its carbon": [0, 0.0085, 0.1, 0.99, 6.3, 24, 12], "the same if its residues can form solids": [0, 0.0085, 0.1, 0.99, 7.7, 44, 210], "Mo from the precursor alone, if its residues can form solids, and its carbon graphite, with no barrier": [0, 0.0085, 0.1, 0.99, 7.7, 44, 210], "still_changing_in_the_last_cycle": "325 to 375 °C", "C left in broken ligands by its first dose": [0, 0, 0, 0, 0.021, 0.094, 0.12], "at_200_°C_where_the_cycles_give_no_growth": {"left_on_each_nm2": {"CO*": 4.8, "Cl*": 3.8, "O*": 0.32, "MoCl4*": 0.28}, "most_limiting_step": "CO* → CO(g), in the dose and purge of Mo(CO)6. Its barrier on the bare face is 1.99 eV. Made ten times faster both ways, it raises the growth a few cycles later from 0.14 to 0.46, the most of 10 tried that pile up no residue. Over the last 20 of 200 more cycles the mean growth is 0.49 with that haste, and 0.16 without."}}, "RPBE": {"outcomes": {"50 to 375 °C": "no growth of MoSi2", "400 °C": "etching", "425 to 650 °C": "etching; a dose converts or removes nearly all of the main solid within reach, so the amounts may depend on that assumed depth"}, "°C": [100, 150, 200, 250, 300, 350, 400], "Mo in a cycle": [0, 0, 0, 0, 0, 0, -0.61], "Si in a cycle": [-0.1, -0.089, 0, 0, 0, 0, -1.2], "Mo from the precursor alone, with no sink for its carbon": [0, 0, 0, 0, 0, 0, 0], "Mo from the precursor alone, if its residues can form solids, and its carbon graphite, with no barrier": [0, 0, 0, 0, 0, 0, 0], "where_the_film_loses_almost_only_Si,_which_can't_last": "50 to 175 °C", "C left in broken ligands by its first dose": [0, 0, 0, 0, 0, 0, 0], "at_375_°C_where_the_cycles_give_no_growth": {"left_on_each_nm2": {}}}, "rev-vdW-DF2, if every adsorbate crowds every other": {"50 to 150 °C": "no growth of MoSi2, with solid SiO2 favoured", "175 °C": "self-limited growth, off the film's composition", "200 to 300 °C": "unlimited growth, off the film's composition, with solid C favoured", "325 to 575 °C": "unlimited growth, off the film's composition, with solid C favoured; the precursor by itself deposits more if its residues can form Mo2C", "600 to 650 °C": "unlimited growth, off the film's composition, with solid MoC favoured; the precursor by itself deposits more if its residues can form Mo2C"}, "rev-vdW-DF2, if a metal atom can join or leave the film with one halogen, as at a kink": {"50 to 200 °C": "no growth of MoSi2, with solid SiO2 favoured", "225 to 275 °C": "unlimited growth, with solid C favoured", "300 °C": "unlimited growth, off the film's composition, with solid C favoured", "325 to 575 °C": "unlimited growth, off the film's composition, with solid C favoured; the precursor by itself deposits more if its residues can form Mo2C", "600 to 650 °C": "unlimited growth, off the film's composition, with solid MoC favoured; the precursor by itself deposits more if its residues can form Mo2C"}}, "one_simulated_cycle": {"about": "Cycle 100 of rev-vdW-DF2's simulation at 225 °C, on each nm². Only the largest amounts are given.", "doses": [{"dose": "Mo(CO)6", "gases_given_off_less_taken_up": {"CO(g)": 1.4, "Mo(CO)6(g)": -0.33, "H2(g)": 0.02, "CO2(g)": 0.0093}, "left_after_its_purge": {"CO*": 3.8, "Cl*": 2.5, "O*": 0.94, "CH*": 0.51, "MoCl4*": 0.21, "C*": 0.11}, "change_in_solids": {"MoSi2(s)": -0.14, "Mo5Si3(s)": 0.093}}, {"dose": "SiCl4", "gases_given_off_less_taken_up": {"SiCl4(g)": -0.66, "CO(g)": 0.43, "SiHCl3(g)": 0.078, "H2(g)": 0.015, "CO2(g)": 0.0063}, "left_after_its_purge": {"Cl*": 4.9, "CO*": 3.3, "O*": 0.94, "CH*": 0.4, "C*": 0.22, "MoCl4*": 0.21}, "change_in_solids": {"MoSi2(s)": 0.42, "Mo5Si3(s)": -0.083}}, {"dose": "H2", "gases_given_off_less_taken_up": {"HCl(g)": 2.4, "H2(g)": -1.3, "CO(g)": 0.072, "CH4(g)": 0.02}, "left_after_its_purge": {"CO*": 3.2, "Cl*": 2.5, "O*": 0.95, "CH*": 0.55, "MoCl4*": 0.21, "C*": 0.068}, "change_in_solids": {}}], "atoms_still_piling_up_in_each_cycle": {"Cl": 0.0063}}, "simulated_window_up_to_400_°C": {"rev-vdW-DF2": "none", "r²SCAN+rVV10": "none", "optB88-vdW": "none", "RPBE": "none", "agreement": "No functional has one.", "rev-vdW-DF2, if every adsorbate crowds every other": "none", "rev-vdW-DF2, if a metal atom can join or leave the film with one halogen, as at a kink": "none"}}